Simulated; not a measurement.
{"formula": "KNa2SbCl6", "space_group": "R3", "property": "Mössbauer parameters", "of": {"nucleus": "121Sb"}, "method": {"name": "r²SCAN+rVV10", "program": "dft", "known_error": "In our tests its isomer shifts missed 16 measured ones by 0.5 mm/s on average, and its quadrupole couplings missed 83 measured ones of various elements, three of them Sb's, by 10% in the median."}, "notes": ["The parameters are for atoms at rest. Velocities are for the γ ray of 37.13 keV. The coupling is eQVzz, for the ground level's tabulated quadrupole moment Q of −543 mb (Stone, IAEA, INDC(NDS)-0833, 2021).", "The isomer shift is against InSb, from the density at the nucleus by a straight line that is fitted to the measured shifts of 16 sites. In our tests that line put InSb itself at +0.47 mm/s, and not at zero. How well it ranks similar crystals hasn't been tested.", "Spin–orbit coupling is left out, which can move the gradients at and beside Sb. In our tests it moved some heavy elements' by next to nothing, and Bi's in Bi₂Se₃ by over half.", "The remaining notes are on the crystal's structure and ground state.", "The gap of a halide in r²SCAN+rVV10 is typically 25 to 35% too narrow, by our tests.", "With spin–orbit coupling a gap in r²SCAN+rVV10 is usually too narrow, so it needn't be nearer the real one than the gap without."], "values": {"sites": {"Sb": {"isomer_shift_mm_per_s": -10.39, "quadrupole_coupling_mm_per_s": 1.2, "Vzz_1e21_V_per_m2": -2.74, "asymmetry": 0, "Vzz_axis": "along c"}}}, "structure": {"cell": {"a": 7.123, "c": 18.829}, "sites": [["K", "3a", 0, 0, 0], ["Na", "3a", 0, 0, 0.2002], ["Na", "3a", 0, 0, 0.7184], ["Sb", "3a", 0, 0, 0.5194], ["Cl", "9b", 0.0111, 0.3461, 0.7829], ["Cl", "9b", 0.079, 0.7141, 0.2748]], "relaxed_in": "r²SCAN+rVV10", "starting_structure": "a calculated one from the Alexandria database"}, "ground_state": {"method": "r²SCAN+rVV10", "program": "dft", "energy_above_hull_meV_per_atom": 35, "magnetic_order": "none"}, "notes_on_the_results": {"notes": ["By Löwdin's projections, Sb's valence shell holds 1.95 s and 1.91 p electrons, of which the p orbital along the axis of Vzz holds 0.65 electrons, and the two across it 0.63 each on average. These counts move charge from anions to cations, so they compare only between sites with like neighbours, and to about 0.03 electron. In our tests an imbalance of under 0.2 electron followed the gradient poorly. In a few test crystals an s electron was worth about −19 mm/s of shift, and a p electron +1."]}, "run_times": {"this_property": ["r²SCAN+rVV10 single point with electric field gradients (10 atoms, 162 k-points): 57 s on 4 vCPUs (Intel Xeon).", "r²SCAN+rVV10 single point (10 atoms, 162 k-points): 60 s on 4 vCPUs (Intel Xeon).", "Together these used 7.8 vCPU-minutes."]}}